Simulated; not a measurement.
{"fragment": "Ta(NH3)Cl3", "formula": "TaH3NCl3", "face": "ε-TaN(10-11)", "about": "Part of a network of reactions for the thermal atomic layer deposition of TaN on itself. The slab was cut from the crystal at rev-vdW-DF2's lattice (a = 5.210, c = 2.913 Å), and is 9.2 Å thick, with its lowest 58% of atoms held and N outermost. In rev-vdW-DF2 it had the lowest surface energy of 12 endings with the film's own formula, of 4 low-index faces that aren't polar, each in its smallest cell. In rev-vdW-DF2's tests of this slab with Cl, CO and an adatom, a finer k-mesh than the energies' moved an energy of adsorption by up to 0.02 eV (0.7%), a wider cell (where the site was the same) by 0.006 eV (0.3%), and more held layers by 0.03 eV (1.1%), where the percentages are of those energies' mean size. Vibrations are taken on a rigid slab, so by the reduced mass the stretch of a bond to one of its N, other than H's, can be a quarter or more too low. The film is taken to be this form of the crystal, though it may grow in another, or be amorphous.", "method": "Plane-wave PAW DFT. rev-vdW-DF2 made the structures and vibrations, from starts that learned potentials proposed, and r²SCAN+rVV10, optB88-vdW and RPBE are single points on those structures. optB88-vdW is close kin to rev-vdW-DF2, so their agreement shows little, and RPBE has no dispersion, so it binds large fragments too weakly. A star marks what is adsorbed. Each fragment is alone in its cell on a clean face, where a film that grows is crowded and rough. Energies are electronic, with no zero-point energy unless they say so. The slab is Ta48N48, with its lowest 56 atoms held, in a cell of 1.12 nm² by 25 Å, with a dipole correction. Its k-mesh is 2×2 shifted for structures and 3×3 shifted for energies, which are extrapolated from a Gaussian smearing of 0.2 eV. Each energy had a search for lower electronic states. rev-vdW-DF2's also tested for a magnet, and the other methods have spin only where it found one. Free molecules and solids were relaxed in rev-vdW-DF2 too, in cells and meshes of their own, and each method has one cutoff for them and the slab. Atoms count as bonded within 1.22 times the sum of their covalent radii plus 0.1 Å, and hollows of different stacking aren't told apart. Wavenumbers are with the slab held still, so by the reduced mass the stretch of a bond to one of its atoms is too low, by up to about half where that atom is much the lighter.", "search": "The learned potential PET-MAD relaxed 112 starts, which were made by docking it at random sites. It then tried 96 changes to the lowest. Another learned potential relaxed 144 more starts. DFT relaxed 5 of the proposed structures.", "known_errors": ["Against 9 binding energies of H, O and small molecules on Ru, Rh and Ir, derived from measurements, the mean absolute error was 0.33 eV (29% of the mean size) in rev-vdW-DF2, 0.49 (43%) in r²SCAN+rVV10, 0.33 (29%) in optB88-vdW and 0.29 (25%) in RPBE. In rev-vdW-DF2, all of them were too strong. RPBE's error is mostly that of NH₃ and two alkanes, which it binds too weakly or not at all. In rev-vdW-DF2, 7 differences between them of over 0.2 eV (0.61 on average) were 25% off, and 100% had the right sign. So rev-vdW-DF2 missed our pass mark (0.2 eV and 25%, with differences under 50% off and 85% right in sign). Trends between faces are barely tested. No measured case had a halogen, a precursor or a large ligand, or was on Mo or a compound.", "In all 26 whole reactions that were checked against tabulated enthalpies (of metal halides, carbonyls and RuO₄), all four methods put the way from the gaseous precursor to the film too far uphill, by a mean 1.6 to 1.9 eV a molecule (47% to 57% of the mean size). Their spread doesn't show this error, and how it's shared among the steps is unknown.", "A random 75 early fragments were searched again, about three times as hard and from another seed. In rev-vdW-DF2 that found a state over 0.1 eV lower (3% of a mean formation energy) in 6 of them, by at most 0.8 eV. The larger ones among them had had about 50 to 65 starts on PET-MAD, where later ones have 112."], "first_starts_that_became_something_else_on_PET-MAD": {"Ta(NH3)Cl2* + Cl*": 23, "TaCl3* + NH3*": 5, "TaCl2* + NH3* + Cl*": 3, "Ta(NH)Cl3* + 2 H*": 1}, "formation_energy_eV": {"reaction": "Ta(solid) + 3 HCl(g) + NH3(g) → Ta(NH3)Cl3* + 1.5 H2(g)", "rev-vdW-DF2": -6.82, "r²SCAN+rVV10": -7.35, "optB88-vdW": -7.1, "RPBE": -4.92, "range": "2.43 eV, 37% of their mean size (0.53 eV without RPBE)", "signs": "agree"}, "in_rev-vdW-DF2": {"bonded": "Ta to 2 N and 5 Ta; Cl to 1 Ta (×2); Cl to 2 Ta", "bonds_to_the_slab_Å": {"Ta1–N(s)": [2.1, 2.15], "Ta1–Ta(s)": [2.6, 3.12, 3.48, 3.61, 3.62], "Cl2–Ta(s)": [2.73], "Cl3–Ta(s)": [2.56, 2.94], "Cl4–Ta(s)": [2.58]}, "own_bonds_Å": {"Ta1–Cl2": 2.49, "Ta1–Cl3": 2.73, "Ta1–Cl4": 2.55, "Ta1–N5": 2.32, "N5–H6": 1.02, "N5–H7": 1.03, "N5–H8": 1.03}, "bader_charge_e": -0.19, "bader_charges_e": {"Ta1": 1.74, "Cl2": -0.67, "Cl3": -0.68, "Cl4": -0.68, "N5": -1.07, "H6": 0.39, "H7": 0.39, "H8": 0.39}, "work_function_eV": {"clean": 4.28, "with_it": 3.28}, "d_band_centre_of_the_bonded_atoms_when_clean_eV": 0.92, "largest_move_of_a_slab_atom_Å": 0.19, "wavenumbers_cm-1": "62 80 85 100 107 119 134 139 151 165 185 208 227 241 262 349 592 611 1200 1592 1603 3320 3420 3436", "poses_and_their_eV_above_it_on_the_structures_mesh": [["Ta to 2 N and 5 Ta; Cl to 1 Ta (×2); Cl to 2 Ta", 0.0], ["Ta to 2 N and 3 Ta; Cl to 1 Ta (×2); Cl to 2 Ta", 0.18], ["Ta to 2 N and 4 Ta; Cl to 2 Ta; Cl to 1 Ta (×2)", 0.21], ["Ta to 2 N and 3 Ta; Cl to 2 Ta; Cl to 1 Ta", 0.22]], "structure_Å": "Ta1 0.00 0.00 1.04; Cl2 1.60 1.77 1.77; Cl3 2.17 -1.59 1.46; Cl4 -1.97 1.37 1.92; N5 -0.46 -1.03 3.06; H6 0.30 -0.90 3.74; H7 -0.55 -2.04 2.89; H8 -1.33 -0.71 3.51; Ta(s) -0.98 -0.32 -1.35; Ta(s) 0.95 2.32 -0.82; Ta(s) 0.96 -2.93 -0.85; N(s) 1.08 0.25 -0.80; Ta(s) 3.25 -0.34 -0.50; Ta(s) -2.12 2.29 -0.49; N(s) -0.52 -1.84 0.16"}, "run_times": ["a search for a fragment's poses with the learned potential PET-MAD (104 atoms): 563 s on 16 vCPUs (AMD EPYC).", "relaxations with a learned potential, and not DFT (104 atoms): 17 s on one shared H100.", "rev-vdW-DF2 relaxation of a slab, 6 runs (96 to 104 atoms): 72 to 874 s each on 16 vCPUs (AMD EPYC, Intel Xeon).", "rev-vdW-DF2 single point on a slab, with a search for lower electronic states, 3 runs (96 to 104 atoms): 51 to 1,256 s each on 16 vCPUs (Intel Xeon).", "r²SCAN+rVV10 single point on a slab, with a search for lower electronic states, 2 runs (96 to 104 atoms): 313 to 514 s each on 16 vCPUs (AMD EPYC, Intel Xeon).", "optB88-vdW single point on a slab, with a search for lower electronic states, 2 runs (96 to 104 atoms): 78 to 88 s each on 16 vCPUs (AMD EPYC).", "RPBE single point on a slab, with a search for lower electronic states, 2 runs (96 to 104 atoms): 112 to 153 s each on 16 vCPUs (AMD EPYC, Intel Xeon).", "rev-vdW-DF2 force constants of an adsorbate by finite differences in the DFT code, 2 runs (104 atoms): 1,385 to 1,884 s each on 16 vCPUs (Intel Xeon)."]}